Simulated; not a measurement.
{"formula": "C12H10MnN2O6", "space_group": "C2/c", "property": "altermagnetism and spin splitting", "method": {"name": "r²SCAN+rVV10", "program": "dft", "known_error": "Its classing of a given order agreed with a second analysis for all 137 antiferromagnets in our tests, so it is as sure as the calculated order and structure."}, "notes": ["These values belong to the calculated collinear order, which may well not be the real one, and another order would have others.", "The remaining notes are on the crystal's structure and ground state.", "Without a U, the gap in r²SCAN+rVV10 of a compound with moments on an open d shell can be several times too narrow.", "r²SCAN+rVV10 can choose the wrong magnetic order, or give one to a crystal that really has none."], "structure": {"cell": {"a": 11.337, "b": 7.966, "c": 12.618, "beta": 98.48}, "sites": [["N", "8f", 0.0718, 0.0755, 0.3421], ["H", "8f", 0.1211, 0.3045, 0.0292], ["H", "8f", 0.1601, 0.2188, 0.4637], ["H", "8f", 0.1933, 0.4396, 0.2033], ["H", "8f", 0.2127, 0.028, 0.0865], ["H", "8f", 0.2553, 0.2737, 0.2619], ["Mn", "4e", 0, 0.2964, 0.25], ["C", "8f", 0.0282, 0.3751, 0.6451], ["C", "8f", 0.0292, 0.0756, 0.8066], ["C", "8f", 0.0406, 0.2146, 0.8757], ["C", "8f", 0.1098, 0.1975, 0.9759], ["C", "8f", 0.1327, 0.0919, 0.4403], ["C", "8f", 0.1585, 0.0433, 0.0088], ["O", "8f", 0.0293, 0.4887, 0.3686], ["O", "8f", 0.1392, 0.3621, 0.6712], ["O", "8f", 0.1843, 0.319, 0.2174]], "relaxed_in": "r²SCAN+rVV10", "starting_structure": "a measured one from the Crystallography Open Database"}, "values": {"is_altermagnet": false, "largest_spin_moment_within_a_sphere_μB": 4.14}, "ground_state": {"method": "r²SCAN+rVV10", "program": "dft", "energy_above_hull_meV_per_atom": 186, "magnetic_order": "antiferromagnetic"}, "notes_on_the_results": {"notes": ["In the calculated order, spins are opposed in half of the Mn–Mn pairs at 6.93 Å and in none at 7.09 Å. The real crystal's pattern can be another.", "It isn't an altermagnet, since a translation takes one spin's atoms to the other's, which makes the two spins' bands the same at every k-point. None of the orders that were searched is one.", "The remaining notes are on the crystal's structure and ground state.", "Its volume ends 5% smaller than in the measured structure from which it began. The calculation leaves out thermal and zero-point expansion."]}}